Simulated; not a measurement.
{"formula": "Ba2MnPt4Sn3", "space_group": "P-4m2", "property": "orbital make-up of the electronic states", "method": {"name": "r²SCAN, with Löwdin's projections of the states", "program": "our DFT code", "known_error": "In our tests on 61 crystals, our DFT code and VASP agreed within 0.05 eV on a centre and 1 point on a share nine times in ten, but another choice of orbitals often changes a share by 10 to 60% of itself, and typically moves a centre by 0.1 eV, or by 0.3 for an early metal's d and 0.7 for a metal's p."}, "notes": ["Our DFT code projects the states on free atoms' orbitals, made orthogonal by Löwdin's method, and our own script averages over energy, so counts and shares are approximate.", "A shell's centre is the mean energy of the middle 80% of its filled states, over all its element's atoms, and its marks are the means around their 10% and 90% points. Its count includes its share of the bonds, so a formally empty shell has one too.", "Energies are from the Fermi level, and states are counted down to −12 eV, or −17 for Ba 5p, Sn 5s and Sn 5p. A shell may have gaps between its marks, so its centre is a mean and needn't be a level. Weight in a distant band can pull a mark far out, and the centre too.", "Densities of states are of both spins, and are converged to about 5%, except beside narrow peaks and in dips. Those at the Fermi level are averaged over about 0.1 eV, so beside a steep edge they take in its tail.", "The rest of the states lies in shells that aren't named, such as most elements' outer s, or in no orbital, as between the atoms. Most metals' empty p shells aren't projected on, so their neighbours' counts and shares take in part of that weight.", "The empty d shell of Ba is projected on for the shares, and not for the counts.", "The d shell of Ba is wide enough to take in part of the neighbours' states, so its weight at the Fermi level can be too high.", "These states are calculated without spin–orbit coupling, which would split Ba 5p, Pt 5d and Sn 5p.", "The remaining notes are on the crystal's structure and ground state.", "r²SCAN can give a metal moments that are too large, or that the real one lacks, and can choose the wrong order."], "values": {"filled_shells": {"Ba 5p": {"electrons_per_atom": 6.0, "centre_eV": -13.41, "lower_mark_eV": -13.5, "upper_mark_eV": -12.6}, "Mn 3d": {"electrons_per_atom": 5.4, "centre_eV": -3.51, "lower_mark_eV": -4.5, "upper_mark_eV": -2.0}, "Pt 5d": {"electrons_per_atom": 9.2, "centre_eV": -3.22, "lower_mark_eV": -4.5, "upper_mark_eV": -1.8}, "Sn 5s": {"electrons_per_atom": 1.6, "centre_eV": -7.61, "lower_mark_eV": -9.1, "upper_mark_eV": -1.9}, "Sn 5p": {"electrons_per_atom": 3.0, "centre_eV": -3.13, "lower_mark_eV": -5.8, "upper_mark_eV": -0.4}}, "states_at_the_fermi_level_per_eV_per_atom": 0.48, "mean_states_per_eV_per_atom_in_ranges_from_the_fermi_level": {"−1.5 to 0 eV": 0.48, "−0.3 to 0 eV": 0.51, "0 to 0.3 eV": 0.52, "0 to 1.5 eV": 0.5}, "shares_at_the_fermi_level_percent": {"Sn 5p": 41, "Pt 5d": 23, "Ba 5d": 21, "Mn 3d": 3, "Sn 5s": 2, "the rest": 10}, "states_at_the_fermi_level_per_eV_per_atom_of_its_element": {"Ba 5d": 0.5, "Mn 3d": 0.15, "Pt 5d": 0.27, "Sn 5s": 0.033, "Sn 5p": 0.64}}, "structure": {"cell": {"a": 4.712, "c": 10.693}, "sites": [["Ba", "2g", 0, 0.5, 0.2519], ["Mn", "1a", 0, 0, 0], ["Pt", "1c", 0.5, 0.5, 0.5], ["Pt", "1d", 0, 0, 0.5], ["Pt", "2g", 0, 0.5, 0.8777], ["Sn", "1b", 0.5, 0.5, 0], ["Sn", "2g", 0, 0.5, 0.6229]], "relaxed_in": "r²SCAN", "starting_structure": "a calculated one from the Alexandria database"}, "ground_state": {"method": "r²SCAN", "program": "our DFT code", "energy_above_hull_meV_per_atom": 73, "magnetic_order": "antiferromagnetic"}, "notes_on_the_results": {"notes": ["Within 1.5 eV of the Fermi level the density of states, per eV and atom and averaged over about 0.1 eV, is highest (0.65) at +1.45 eV. Within 1.5 eV of the Fermi level it is lowest (0.29) at −1.20 eV."]}, "run_times": {"this_property": ["Our DFT code, r²SCAN single point with density of states, 2 runs (20 atoms, 6×6×6 k-mesh, 11×11×11 k-mesh for the density of states, spin-polarised): 3.0 to 5.0 min each on 16 vCPUs.", "Of these, the runs added for the analysis of the shells (methods run: r²SCAN) used 80 vCPU-minutes.", "Of these, the runs added for the analysis of the Fermi level (methods run: r²SCAN) used 48 vCPU-minutes.", "A calculation may also rest on runs that weren't added for it."]}}